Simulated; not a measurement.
{"film": "amorphous Ga–Zn oxide (Ga:Zn = 2:1)", "defect": "one added H", "series": "Added H atoms in amorphous Ga–Zn oxide (Ga:Zn = 2:1), from site to site", "method": "Plane-wave PAW DFT in our DFT code, at the one k-point (¼, ¼, ¼) and at the film's own fixed lattice. r²SCAN found the structures, with the middle of a smooth cutoff at 330 eV in the searches and then at 540 eV. HSE06, DD-PBE0 and HISS are single points at those structures, at 510 eV. DD-PBE0 has 1/ε∞ = 0.313 of exact exchange, by the film's calculated ε∞, and HISS is a double range-separated hybrid. An even number of electrons was relaxed without spin, and then tested for a lower magnetic state in r²SCAN, but in the hybrids only at saddles with a narrow gap. \"HSE06, relaxed\" is no single point, but has each structure converged again in HSE06. At each charge DFT relaxed starting structures about the site, and for a full shell that stayed there a learned potential proposed more. The lowest form at the site was taken, which needn't be the lowest in the cell. Where hops were searched, it then settled, step by step, into any lower minimum that it reaches with its electrons kept, either over less than 0.2 eV or, if that minimum is no hop away, by a way no higher than its lowest hop. Values are for the settled form unless they say otherwise. H was searched throughout one sphere, of radius 3.5 Å about an O, so its forms lie at different places. At +1 it's a hydroxyl. At −1 it was searched as H⁻ on metal, and separately as a hydroxyl beside two electrons that metals trap within 4.2 Å of the H, and a level takes the lower of those in each method unless it says otherwise. That second search mostly began by drawing two metals together as the O between them made way. It had no learned potential, hops or settling, so how fast its form arises is unknown, and charge 0 wasn't started from it. A formation energy has the Fermi level at the conduction edge, counts O from ½O₂ and H from ½H₂ at rest, and has Kumagai and Oba's correction for a charge's images. A level (q/q′) is the Fermi level at which those charges tie. Levels are counted from the same method's conduction edge in the perfect cell, with its atoms at rest, so a negative one is in the gap and a positive one in the band. That edge is at Γ, from a 2×2×2 mesh. Electrons that spread over more than a quarter of the atoms are the band's, and give no value. Atoms' shares and charges, lengths and harmonic wavenumbers are r²SCAN's. A free energy adds the ideal gas and three modes for each atom that comes or goes, and no other change in the film's vibrations or edges. To see whether the glass itself had relaxed, each full shell's form was undone, with any missing O put back in the best of up to 25 holes. A form one hop away wasn't, and may include such a gain. It's the end of one of the lowest few hops, and others may end lower. In, Ga and Zn count as bonded to O within 2.65, 2.35 and 2.5 Å, and to H within 2.45, 2.2 and 2.25. A bond to O is broken or made if it passes that by 0.15 Å on both sides. Coordinates are in Å from the O, the vacant site, the H or the middle of two H.", "film's_making": "The film is modelled by 8 cubic, periodic and stoichiometric cells of 168 atoms, with no surface and no hydrogen of their own. A learned potential cooled each from a melt, at 10 K/ps from 1,900 to 700 K, at no pressure. r²SCAN relaxed the cells to zero pressure, though a cube keeps a shear stress of about 1 GPa, and aged them: it put a vacancy (neutral, and +2) or a proton at each O, or a hydride beside each metal atom, relaxed, undid that and relaxed again, and kept any form that was over 0.04 eV lower with no O–O or metal–metal bond. A wider search can still find lower ones. A sputtered or ALD film isn't made so, and its structure may differ.", "known_errors": "At 34 sites r²SCAN's search was repeated with twice the effort and another seed. Of their 60 forms, 49 kept their energy within 0.05 eV. Seven came out lower, by up to 0.4 eV (about 30% of r²SCAN's gap), and four higher, by up to 0.75. Forms in five compositions were relaxed again in cells eight times as large, in r²SCAN at the lower cutoff and with no new search. Some bare vacancies then gave their electrons to the band, and fell by 0.4 to 1.5 eV (30% of r²SCAN's gap or more), so the small cell can hold forms that a film wouldn't. They were all three neutral ones whose filled level lay within 0.3 eV of the conduction edge, three of 13 from there to 0.7, and seven of nine at +1 within 0.6, but none of 13 deeper forms. With electrons kept at the defect, 39 levels moved by 0.05 eV (root mean square; 4% of that gap), and 81 formation energies by 0.06, but 20 others, in which more than five atoms move over 0.5 Å, by 0.18 (15%). At the same structures, 16 r²SCAN levels differed in VASP by 0.04 eV, and 40 formation energies by 0.07 (root mean squares; 3 and 5% of the gap). From each method's conduction edge, 29 levels lay on average 0.57 eV higher in r²SCAN than in the RPA with G₀W₀'s edge, and 0.40 higher in HSE06 (19 and 14% of G₀W₀'s gap). DD-PBE0's and HISS's differed from the RPA's by 2 and 5% of it (root mean squares), though their gaps are 17% wider. Those tests were made before the hydroxyl was searched at −1. With about twice the starts its energy stayed within 0.05 eV at 17 of 24 sites, fell at six, by up to 0.3 eV (about 25% of r²SCAN's gap), and rose at one, by 0.4. A site then also starts from the whole cell's other minima, which lowered about one in eight, by a median of 0.3 eV and up to 1.2. Others may be missed by as much. In cells eight times as large, 20 forms with two electrons trapped beside one H were relaxed again too. Five of the nine whose filled level lay over r²SCAN's conduction edge or within 0.3 eV of it gave them to the band, but none of 11 deeper ones. With their electrons kept, their levels moved by 0.05 eV (root mean square; 3% of r²SCAN's gap). With the hydroxyl, 13 r²SCAN levels differed in VASP by 0.02 eV (2% of the gap), and 11 lay on average 0.57 eV over the RPA's, HSE06's 0.36 over, DD-PBE0's 0.04 under and HISS's 0.06 over (19, 12, 1 and 2% of G₀W₀'s gap). The correction for images puts its whole charge at the H, which by a model of two point charges lowers its level by about 0.02 eV.", "lab_check": "We found no measured thermodynamic level or formation energy of this defect in an amorphous film, so those and their trends with composition are unchecked. r²SCAN and HSE06 make H a shallow donor in crystalline ZnO, In₂O₃ and β-Ga₂O₃, as H or muonium is observed to be, while DD-PBE0 and HISS put its (+1/−1) level 0.3 eV under β-Ga₂O₃'s conduction edge. In dense amorphous InGaZnO₄ each method makes the lowest H⁺ stabler than the lowest H⁻ up to the conduction edge, in all eight cells, and in HSE06 no neutral atom was stable at any of 58 sites, as measured carriers and muons imply. A hydroxyl beside two trapped electrons, which was searched after that check, is stabler than the cell's lowest H⁺ at the edge in one of them in DD-PBE0 and HISS, and in none in r²SCAN or HSE06. With no bar set, H⁻'s filled level there (at the 50 or so sites where it stood out from the valence band) was on average 27% shallower in HSE06 than a measured state that grows with H but may be OH's, and 3 to 6% deeper in HISS and DD-PBE0. Five of hydrogen's harmonic wavenumbers in crystalline ZnO and In₂O₃ were 5.3% from measured ones in r²SCAN (root mean square, with the stretches' anharmonicity taken out), which just misses our bar of 5%. HSE06's gap of amorphous InGaZnO₄ is 21% under measured ones, and DD-PBE0's and HISS's are 8 to 9% over.", "cell": {"atoms": "Ga48 Zn24 O96", "side_Å": 12.9, "film's_density_g/cm³": 5.08}, "site": "cell 7, site 112, an O that was chosen at random, apart from its cell's others", "cell's_gap_eV": {"r²SCAN": 1.65, "HSE06": 2.89, "DD-PBE0": 4.23, "HISS": 3.79, "HSE06, relaxed": 2.83}, "calculated_static_permittivity_in_the_correction": 10.4, "charges": [{"charge": "+1", "starting_structures": "56, of which 8 went to another place or bonding", "hydrogen_is": "a hydroxyl", "hydrogen": [{"nearest_O_Å": 0.977, "next_O_Å": 2.31, "between_those_O_Å": 3.28, "nearest_O's_metals": "Ga at 1.89 Å (4 O), Zn at 2.15 Å (4 O), Zn at 2.15 Å (5 O)", "Bader_charge_e": 0.61}], "from_the_chosen_site_Å": 3.14, "film's_change": {"furthest_move": "O by 0.65 Å", "move_over_0.5_Å": "2 O", "bonds_broken": "1 Ga–O and 1 Zn–O", "bonds_made": "1 Ga–O and 2 Zn–O"}, "atoms_within_3.5_Å_xyz": "H 0.00 0.00 0.00; O 0.17 -0.95 0.12; O -0.29 2.29 0.10; Ga 0.75 -1.56 -1.58; Zn -1.72 -1.74 0.75; Zn 0.82 -1.14 2.16; O -2.70 -0.41 -0.26; O 0.21 -0.34 -2.84; O 1.01 0.94 2.59; Ga -0.04 2.35 1.95; Zn -2.74 0.94 1.08; O 2.51 -0.99 -1.59; O -1.11 -1.39 2.60; Zn 0.68 2.81 -1.54; O -1.71 1.60 2.52", "H's_wavenumbers_cm⁻¹": [3548, 1067, 704], "formation_energy_eV": {"r²SCAN": -0.27, "HSE06": -0.02, "DD-PBE0": 0.5, "HISS": 0.3, "HSE06, relaxed": 0.05}, "of_which_the_images'_correction_in_r²SCAN_eV": 0.13, "a_lower_form_one_hop_away": {"hop": "the proton moves to another O", "barrier_in_r²SCAN_eV": 0.46, "formation_energy_eV": {"r²SCAN": -0.41, "HSE06": -0.14, "DD-PBE0": 0.4, "HISS": 0.22, "HSE06, relaxed": -0.07}}, "to_add_for_a_free_energy_eV": {"for its H, against 0.05 bar of H₂": {"100 °C": 0.45}}}, {"charge": "0", "searched_without": "any start from the hydroxyl beside trapped electrons, which with one electron may be a form too, and the lowest", "starting_structures": "2, of which 1 trapped their charge elsewhere in the film and 1 gave electrons to the conduction band", "no_form": "r²SCAN found none here, and the hybrids weren't tried."}, {"charge": "−1", "searched_as": "H⁻ on metal", "starting_structures": "45, of which 15 went to another place or bonding and 1 gave electrons to the conduction band", "hydrogen_is": "H on metal", "hydrogen": [{"nearest_O_Å": 2.365, "its_metals": "Ga at 1.54 Å (3 O), Zn at 2.16 Å (4 O)", "Bader_charge_e": -0.38}], "from_the_chosen_site_Å": 3.07, "film's_change": {"furthest_move": "O by 1.53 Å", "move_over_0.5_Å": "2 O and 1 Zn", "bonds_broken": "1 Ga–O and 1 Zn–O", "bonds_made": "1 Ga–O and 1 Zn–O"}, "atoms_within_3.5_Å_xyz": "H 0.00 0.00 0.00; Ga -0.04 -1.48 -0.45; Zn -1.80 0.67 0.98; O -1.95 0.96 -0.93; Ga -0.57 2.08 -1.54; O -0.64 -2.54 0.95; O 1.64 -2.00 -1.05; O -1.20 -0.43 2.55; O 1.00 1.48 -2.29; O 1.75 -1.72 1.78; O -0.99 -2.32 -1.88; Ga 0.07 -1.76 2.64; O 1.32 2.53 1.86; O -0.25 3.41 -0.36; O -1.67 2.38 1.88", "H's_wavenumbers_cm⁻¹": [1943, 732, 651], "formation_energy_eV": {"r²SCAN": 1.08, "HSE06": 0.9, "DD-PBE0": 0.35, "HISS": 0.54, "HSE06, relaxed": 0.91}, "of_which_the_images'_correction_in_r²SCAN_eV": 0.15, "a_lower_form_one_hop_away": {"hop": "H moves among the metals", "barrier_in_r²SCAN_eV": 0.43, "formation_energy_eV": {"r²SCAN": 0.74, "HSE06": 0.54, "DD-PBE0": -0.03, "HISS": 0.13, "HSE06, relaxed": 0.54}}, "to_add_for_a_free_energy_eV": {"for its H, against 0.05 bar of H₂": {"100 °C": 0.32}}}, {"charge": "−1", "searched_as": "a hydroxyl beside two trapped electrons", "starting_structures": "87, of which 11 gave electrons to the conduction band, 28 went to another place or bonding and 2 trapped their charge elsewhere in the film. The structure given was relaxed from a minimum of another search in this cell", "hydrogen_is": "a hydroxyl", "hydrogen": [{"nearest_O_Å": 0.99, "next_O_Å": 1.72, "between_those_O_Å": 2.7, "nearest_O's_metals": "Ga at 1.88 Å (4 O), Ga at 2.16 Å (5 O)", "Bader_charge_e": 0.61}], "trapped_electrons": {"in_a_bond_whose_level_is_mixed_with_r²SCAN's_highest_valence_state,_or_lies_under_it": "Ga with 3 O (and gains 0.60 e), Ga with 3 O (and gains 0.62 e)", "closest_of_those_metals": "Ga–Ga at 2.51 Å, against 3.26 in the perfect film"}, "from_the_chosen_site_Å": 3.29, "film's_change": {"furthest_move": "O by 2.04 Å", "move_over_0.5_Å": "1 O and 2 Ga", "bonds_broken": "3 Ga–O", "bonds_made": "2 Ga–O and 1 Zn–O"}, "atoms_within_3.5_Å_xyz": "H 0.00 0.00 0.00; O 0.16 0.83 -0.52; O -0.14 -1.32 1.09; O -1.77 -1.01 -1.01; Zn 1.86 -0.79 1.17; Ga -0.67 2.23 0.42; Ga -0.92 0.09 -2.23; Ga -1.96 -0.80 1.39; O -1.83 1.20 1.47; O 2.52 -1.05 -0.73; Ga 2.23 0.39 -1.88; O 0.80 0.08 -2.96; O 2.66 0.88 1.68; Ga -0.02 -3.16 0.98; O -2.08 1.51 -2.08; O 0.82 2.99 1.34", "H's_wavenumbers_cm⁻¹": [3196, 1156, 973], "trapped_electrons'_Kohn–Sham_level_eV": {"HSE06": -2.4, "DD-PBE0": -3.61, "HISS": -3.1, "HSE06, relaxed": -2.44}, "formation_energy_eV": {"r²SCAN": 0.58, "HSE06": 0.36, "DD-PBE0": -0.11, "HISS": 0.27, "HSE06, relaxed": 0.36}, "of_which_the_images'_correction_in_r²SCAN_eV": 0.12, "to_add_for_a_free_energy_eV": {"for its H, against 0.05 bar of H₂": {"100 °C": 0.45}}, "relaxed_at_+1,_in_r²SCAN_at_the_lower_cutoff": {"over_the_form_given_at_+1_eV": 2.23, "film's_furthest_atom_from_its_first_place_Å": 1.66}}], "level_(+1/−1)_from_the_conduction_edge_eV": {"r²SCAN": 0.43, "HSE06": 0.19, "DD-PBE0": -0.3, "HISS": -0.02, "HSE06, relaxed": 0.15}, "that_level_with_each_form_at_−1_eV": {"searched as H⁻ on metal": {"r²SCAN": 0.68, "HSE06": 0.46, "DD-PBE0": -0.08, "HISS": 0.12, "HSE06, relaxed": 0.43}, "searched as a hydroxyl beside two trapped electrons": {"r²SCAN": 0.43, "HSE06": 0.19, "DD-PBE0": -0.3, "HISS": -0.02, "HSE06, relaxed": 0.15}}, "that_level_with_the_lower_forms_one_hop_away_eV": {"r²SCAN": 0.5, "HSE06": 0.25, "DD-PBE0": -0.26, "HISS": -0.04, "HSE06, relaxed": 0.22}, "stable_charge_at_the_conduction_edge,_before_any_hop": {"r²SCAN": "+1", "HSE06": "+1", "DD-PBE0": "−1", "HISS": "−1", "HSE06, relaxed": "+1"}, "those_methods_agree_on_it": false, "notes": ["In the second form at −1, the film doesn't go back once the defect is undone, but in r²SCAN stays 1.63 eV over where it began."], "note_on_the_runs": "A run of rough relaxations has up to four, with the time of all and the steps of the longest.", "run_times": ["rough r²SCAN relaxations of a search, in our DFT code, 57 runs (168 to 169 atoms): 132 to 2,498 s each on 4 vCPUs (AMD EPYC, Intel Xeon).", "relaxations with a learned potential, and not DFT, 2 runs (169 atoms): 6 to 7 s each on one shared H100.", "r²SCAN relaxation and single point, in our DFT code, 4 runs (168 to 169 atoms): 145 to 576 s each on 8 vCPUs (AMD EPYC, Intel Xeon).", "single points in HSE06, DD-PBE0, HISS, with the search for lower states, in our DFT code, 3 runs (169 atoms): 38 to 54 s each on one H100.", "HSE06 relaxation and single point, in our DFT code, 3 runs (169 atoms): 21 to 27 s each on one H100.", "r²SCAN force constants by finite differences, in our DFT code, 3 runs (169 atoms): 302 to 435 s each on 8 vCPUs (AMD EPYC, Intel Xeon).", "the molecule H₂ in each method, in our DFT code (2 atoms): 56 s on one H200.", "rough r²SCAN relaxations of a search, in our DFT code (168 atoms): 8 s on one H200.", "r²SCAN relaxation and single point, in our DFT code (168 atoms): 11 s on one H200.", "single points in HSE06, DD-PBE0, HISS, with the search for lower states, in our DFT code (168 atoms): 35 s on one H200.", "HSE06 relaxation and single point, in our DFT code (168 atoms): 19 s on one H200.", "single points in r²SCAN, HSE06, DD-PBE0, HISS, with the search for lower states, in our DFT code (168 atoms): 110 s on one H200.", "single points in HSE06, with the search for lower states, in our DFT code (168 atoms): 32 s on one H200."]}